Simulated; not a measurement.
{"formula": "RbPbInCl6", "space_group": "P-31c", "property": "effective masses", "method": {"name": "r²SCAN+rVV10 without spin–orbit coupling or phonons, as the bare bands' conductivity masses, averaged over each edge's carriers at 300 K", "program": "The DFT code and BoltzTraP2 26.3.1", "known_error": "We have no test on bands as narrow as its holes', whose masses depend strongly on the functional, and whose real carriers often hop as small polarons, while in our tests the electrons' masses of 12 semiconductors were 8% off HSE06's."}, "notes": ["A carrier's mass is the harmonic mean over directions.", "The distance to the next band is the least at one k-point, among the states within 0.1 eV of the edge.", "A density-of-states mass gives the effective density of states at 300 K, and can lie under the conductivity mass where a band isn't parabolic.", "Spin–orbit coupling on its heavy atoms can change the masses markedly.", "The remaining notes are on the crystal's structure and ground state.", "Without spin–orbit coupling, the gap in r²SCAN+rVV10 of a halide of Tl or Pb is typically about 10% too narrow."], "structure": {"cell": {"a": 7.176, "c": 13.138}, "sites": [["Rb", "2b", 0, 0, 0], ["Pb", "2c", "1/3", "2/3", 0.25], ["In", "2d", "2/3", "1/3", 0.25], ["Cl", "12i", 0.0377, 0.3907, 0.6372]], "relaxed_in": "r²SCAN+rVV10", "starting_structure": "a calculated one from the Alexandria database"}, "values": {"electron_mass_mₑ": 2.4, "electron_masses_by_direction_mₑ": {"in the ab plane": 2.3, "along c": 2.5}, "electron_density_of_states_mass_mₑ": 2.0, "effective_density_of_conduction_states_at_300_K_per_cm3": 7.4e+19, "conduction_bottom_at": "Γ", "distance_to_the_next_conduction_band_eV": 0.0, "hole_mass_mₑ": 18, "hole_masses_by_direction_mₑ": {"in the ab plane": 15, "along c": 28}, "hole_density_of_states_mass_mₑ": 20, "effective_density_of_valence_states_at_300_K_per_cm3": 2.2e+21, "valence_top_at": "M", "distance_to_the_next_valence_band_eV": 0.0}, "ground_state": {"method": "r²SCAN+rVV10", "program": "dft", "energy_above_hull_meV_per_atom": 47, "magnetic_order": "none"}, "run_times": {"this_property": ["r²SCAN+rVV10 single point with band energies, 5 runs (18 atoms, 32 k-points): from 12 s (bands at 24 k-points) to 1.7 min (bands at 320 k-points) on 16 vCPUs (Intel Xeon), summing to 3.3 min.", "r²SCAN+rVV10 single point with band energies (18 atoms, 32 k-points, bands at 1 k-point): 15 s on 4 vCPUs (Intel Xeon).", "BoltzTraP2, band interpolation and Boltzmann transport (18 atoms, 4 bands, 90 irreducible k-points): 4 s on 4 vCPUs (AMD EPYC).", "Together these used 55 vCPU-minutes."]}}